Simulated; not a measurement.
{"material": "Fm-3m LaTe(100) on P6₃/mmc Nd(0001)", "family": "joints between two conductors", "design": {"substrate": "Nd", "film": "LaTe", "fit": 1}, "method": "One abrupt interface between two stoichiometric slabs in vacuum, at 0 K, with the film strained to the substrate. Indices are on the axes of each space group's standard setting. Each crystal was relaxed beforehand in r²SCAN+rVV10 in VASP. The learned potential PET-MAD ranked its faces and endings, and with D3 chose the arrangement, and but for magnetic metals and some other magnets set the film's thinning and inner displacements and each slab's far face, which DFT holds as they are. r²SCAN+rVV10 in our DFT code (PAW, 480 eV, dipole correction) relaxed up to 6 Å on each side of the interface, and the same atoms of each slab alone, for up to three pairs of endings. The values are those of the pair with the highest work of separation less the cost of its two cuts, which is the potential's less what the bare slabs gain in DFT.", "check_against_measurements": {"summary": "The works were compared with published values for 30 pairs. The 6 pairs of solid elements, whose values rest on estimated surface energies, were 0.27 J/m² off (root mean square), but the 24 of a metal on a carbide, nitride or boride, mostly measured as liquid drops and then raised by 28% (the median by which the solid metals' calculated surface energies exceed their liquids' measured surface tensions), were 1.3 J/m² too high on average, and their differences hardly beat predicting none (1.15 against 1.26 J/m²). The work functions of 41 faces, nearly all of elements, were 0.31 eV off, and 0.11 eV too low on average. Works between other compounds, and the distance, are unchecked. About a fifth of the library was added after this comparison: most of its magnets, ordered alloys and semimetals, every crystal of over 24 atoms, and those with Pr, Nd or a noble gas.", "properties": {"work of separation": {"bar": "missed, with an error in a change of 1.18 J/m², against a bar of 0.45 and 1.44 for predicting no change", "least_change_taken_as_resolved": "1.45 J/m²"}, "contact potential": {"bar": "missed, with an error in a change of 0.41 eV, against a bar of 0.30 and 0.82 for predicting no change", "least_change_taken_as_resolved": "0.45 eV"}}}, "warnings": ["The 4f electrons of Nd are held in the core, as for a trivalent atom, by pslibrary's PAW files with an added f projector that was set by agreement with VASP.", "Nothing tests how far the two crystals would react in time, or whether this interface could be grown. Other faces, endings or oxygen contents can give very different values."], "substrate": {"formula": "Nd", "space_group": "P6_3/mmc", "lattice_lengths_A": [3.691, 3.691, 11.843], "face": "(0001)", "cells_in_the_ending": 1, "outer_planes_before_relaxing": "Nd, Nd at 3.0 Å", "bare_work_function_eV": 3.36}, "film": {"formula": "LaTe", "space_group": "Fm-3m", "lattice_lengths_A": [6.466, 6.466, 6.466], "face": "(100)", "cells_in_the_ending": 1, "outer_planes_before_relaxing": "LaTe, LaTe at 3.2 Å", "on_the_relaxed_bare_face": "each element's outermost atom lies at a depth of 0.0 Å for Te and 0.4 Å for La", "note": "The lattice lengths are the unstrained crystal's, and the bare levels the strained film's.", "bare_work_function_eV": 2.75}, "fit": "5 cells of LaTe(100) on 9 of Nd(0001), with [001] along [1-100], in 106.2 Å² and 76 atoms; the film is strained by +2.7% and −1.1% in the plane and +0.1% along its normal", "values": {"work_of_separation_J_per_m2": 1.36, "shortest_distance_across_A": 3.33, "contact_potential_eV": -0.61}, "standard_errors": {}, "definitions": {"work_of_separation_J_per_m2": "The energy to part the interface into two relaxed slabs, with the film still strained.", "shortest_distance_across_A": "The shortest distance between an atom of the substrate and one of the film.", "contact_potential_eV": "The film's work function less the substrate's, on the bare faces that join."}, "search": ["the learned potential PET-MAD, with D3's dispersion, relaxed 32 placings, and has a work of separation of 1.16 J/m² for this one", "Nd ends, before relaxing and in one cell of its face, in Nd, Nd at 3.0 Å", "LaTe ends, before relaxing and in one cell of its face, in LaTe, LaTe at 3.2 Å", "the potential has no spin, and was given La in place of Nd"], "other_endings": [], "bonding": "shortest distance across 3.33 Å (Te–Nd, the film's atom first); contacts within 1.17 times their covalent radii and 0.7 Å of both atoms' shortest: Te–Nd 14.1 per nm² at 3.33–3.83 Å, La–Nd 10.4 per nm² at 3.57–4.00 Å", "structure": {"cell_A": [[0.0, 6.392, 0.0], [-16.608, -3.196, 0.0], [0.0, 0.0, 35.84]], "symbols": "Nd Nd Nd Nd Nd Nd Nd Nd Nd Nd Nd Nd Nd Nd Nd Nd Nd Nd Nd Nd Nd Nd Nd Nd Nd Nd Nd Nd Nd Nd Nd Nd Nd Nd Nd Nd La Te La Te La Te La Te La Te La Te La Te La Te La Te La Te La Te La Te La Te La Te La Te La Te La Te La Te La Te La Te", "substrate_atoms": 36, "positions_from_the_learned_potential_A": [[-14.75, 2.12, 7.09], [-14.75, -0.01, 9.91], [-12.84, 1.39, 13.06], [-14.64, -0.16, 15.86], [-11.06, 2.12, 7.09], [-11.06, -0.01, 9.91], [-9.2, 1.57, 13.11], [-11.0, 0.08, 16.05], [-12.91, -1.08, 7.09], [-12.9, 3.19, 9.91], [-11.56, -1.74, 13.14], [-13.62, 3.04, 16.03], [-7.37, 2.12, 7.09], [-7.37, -0.01, 9.91], [-5.64, 1.25, 13.11], [-7.42, -0.19, 16.05], [-9.22, -1.08, 7.09], [-9.21, 3.19, 9.91], [-7.85, 4.57, 12.86], [-9.85, 3.04, 15.73], [-3.68, 2.12, 7.09], [-3.68, -0.01, 9.91], [-2.15, 1.06, 12.92], [-4.01, -0.01, 16.1], [-5.52, 5.32, 7.09], [-5.52, 3.19, 9.91], [-3.94, 4.54, 13.02], [-6.17, 3.08, 15.71], [-16.6, -1.08, 7.09], [-16.59, 3.19, 9.91], [-15.24, -1.88, 13.08], [-0.53, 0.05, 16.07], [-1.83, 5.32, 7.09], [-1.83, 3.19, 9.91], [-16.59, 1.34, 13.09], [-2.07, 3.01, 15.62], [-12.32, 1.47, 28.34], [-12.31, -1.73, 28.75], [-12.31, -1.73, 25.42], [-12.31, 1.47, 25.27], [-12.28, 1.48, 22.05], [-12.34, -1.72, 22.24], [-12.27, -1.72, 19.14], [-12.35, 1.48, 18.78], [-2.35, 4.67, 28.34], [-2.35, 1.47, 28.75], [-2.35, 1.47, 25.42], [-2.35, 4.66, 25.27], [-2.35, 4.65, 22.0], [-2.35, 1.46, 22.25], [-2.36, 1.56, 19.14], [-2.33, 4.75, 18.65], [-15.64, -1.73, 28.34], [-15.64, 1.47, 28.75], [-15.64, 1.47, 25.42], [-15.63, -1.73, 25.27], [-15.67, -1.71, 22.03], [-15.62, 1.49, 22.25], [-15.68, 1.42, 19.16], [-15.58, -1.79, 18.73], [-9.0, -1.73, 28.34], [-8.99, 1.47, 28.75], [-8.99, 1.47, 25.42], [-8.99, -1.73, 25.27], [-9.02, -1.72, 22.0], [-8.96, 1.48, 22.25], [-9.0, 1.53, 19.14], [-9.0, -1.67, 18.66], [-5.67, 1.47, 28.34], [-5.67, 4.67, 28.75], [-5.67, 4.66, 25.42], [-5.67, 1.47, 25.27], [-5.65, 1.49, 22.03], [-5.68, 4.69, 22.25], [-5.63, 4.6, 19.15], [-5.71, 1.4, 18.71]], "relaxed_positions_A": [[-14.75, 2.12, 7.09], [-14.75, -0.01, 9.91], [-12.88, 1.08, 13.0], [-14.63, -0.02, 15.92], [-11.06, 2.12, 7.09], [-11.06, -0.01, 9.91], [-9.22, 1.07, 12.87], [-10.94, 0.02, 15.92], [-12.91, -1.08, 7.09], [-12.9, 3.19, 9.91], [-11.18, -2.1, 12.96], [-13.16, 3.18, 15.91], [-7.37, 2.12, 7.09], [-7.37, -0.01, 9.91], [-5.58, 1.09, 12.96], [-7.36, 0.05, 15.94], [-9.22, -1.08, 7.09], [-9.21, 3.19, 9.91], [-7.46, 4.31, 12.93], [-9.31, 3.17, 15.69], [-3.68, 2.12, 7.09], [-3.68, -0.01, 9.91], [-1.93, 1.06, 12.87], [-3.81, 0.04, 15.94], [-5.52, 5.32, 7.09], [-5.52, 3.19, 9.91], [-3.7, 4.31, 12.94], [-5.6, 3.22, 15.74], [-16.6, -1.08, 7.09], [-16.59, 3.19, 9.91], [-14.87, -2.1, 13.01], [-0.24, 0.04, 15.93], [-1.83, 5.32, 7.09], [-1.83, 3.19, 9.91], [-16.58, 1.09, 12.96], [-1.87, 3.19, 15.7], [-12.27, 1.54, 28.29], [-12.27, -1.66, 28.7], [-12.27, -1.66, 25.37], [-12.27, 1.53, 25.22], [-12.24, 1.53, 21.92], [-12.28, -1.66, 22.19], [-12.17, -1.77, 19.06], [-12.34, 1.41, 18.61], [-2.31, 4.73, 28.29], [-2.3, 1.54, 28.7], [-2.3, 1.53, 25.37], [-2.3, 4.73, 25.22], [-2.29, 4.72, 21.89], [-2.31, 1.51, 22.17], [-2.23, 1.75, 19.02], [-2.27, 4.95, 18.55], [-15.59, -1.66, 28.29], [-15.59, 1.54, 28.7], [-15.59, 1.53, 25.37], [-15.59, -1.66, 25.22], [-15.59, -1.65, 21.93], [-15.57, 1.55, 22.18], [-15.64, 1.42, 19.06], [-15.46, -1.79, 18.63], [-8.95, -1.66, 28.29], [-8.95, 1.54, 28.7], [-8.95, 1.53, 25.37], [-8.95, -1.66, 25.22], [-8.95, -1.67, 21.89], [-8.92, 1.51, 22.17], [-8.98, 1.74, 19.02], [-8.93, -1.46, 18.54], [-5.63, 1.54, 28.29], [-5.62, 4.73, 28.7], [-5.62, 4.73, 25.37], [-5.62, 1.53, 25.22], [-5.61, 1.58, 21.9], [-5.62, 4.78, 22.16], [-5.59, 4.61, 19.02], [-5.6, 1.41, 18.57]], "largest_force_eV_per_A": 0.07}, "run_times": ["structure search with the learned potential PET-MAD and D3 (76 atoms): 98 s on 16 vCPUs (AMD EPYC).", "r²SCAN+rVV10 relaxation of a slab in our DFT code, 2 runs (40 to 76 atoms): 37 to 1,154 s each on 16 vCPUs (AMD EPYC).", "r²SCAN+rVV10 single point of a slab in our DFT code, 2 runs (40 to 76 atoms): 30 to 202 s each on 16 vCPUs (AMD EPYC).", "r²SCAN+rVV10 relaxation of a slab in our DFT code (36 atoms): 420 s on 16 vCPUs (AMD EPYC).", "r²SCAN+rVV10 single point of a slab in our DFT code (36 atoms): 143 s on 16 vCPUs (AMD EPYC)."]}